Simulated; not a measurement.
{"formula": "La2Pd4CuP3", "space_group": "P-4m2", "property": "optical response and colour of a metal", "method": {"name": "r²SCAN", "program": "dft", "known_error": "In our tests on 21 metals, its reflectance near 633 nm missed the measured one by 4 percentage points in the median, but by 19 to 28 in copper, TiN and AuAl₂, and in an earlier test by 38 in VN."}, "notes": ["The spectrum is that of independent particles, without local fields or spin–orbit coupling. The free electrons' damping isn't calculated, but taken as 0.1 eV. The transitions between bands are smeared by 0.1 eV, and their lifetimes, which would smooth peaks and dips, are left out.", "A reflectance is a flat surface's at normal incidence, and the colour is that of its mirror reflection in daylight. They and ε are means over polarisations. The film is free-standing and has that mean ε, and the sunlight is AM1.5G. The sphere is far smaller than the wavelength, and a value for a range is a mean over photon energy.", "r²SCAN misplaces the f levels of La, so the transitions from or to them are unreliable.", "The lowest plasmon is taken as the first energy at which ε₁ rises through zero with an ε₂ under 2, or under 5 if that zero is sharp. The strongest peak of energy loss can lie far higher. Over 8 eV ε₁ often grazes zero, so the plasmon can be many eV wide, and another zero could have counted. Its energy hasn't been tested against measurement."], "structure": {"cell": {"a": 4.276, "c": 9.773}, "sites": [["La", "2g", 0, 0.5, 0.2489], ["Pd", "1a", 0, 0, 0], ["Pd", "1b", 0.5, 0.5, 0], ["Pd", "2g", 0, 0.5, 0.6205], ["Cu", "1c", 0.5, 0.5, 0.5], ["P", "1d", 0, 0, 0.5], ["P", "2g", 0, 0.5, 0.8651]], "relaxed_in": "r²SCAN", "starting_structure": "a calculated one from the Alexandria database"}, "values": {"unscreened_plasma_energy_of_free_electrons_eV": 3.5, "least_unscreened_plasma_energy_over_polarisations_eV": 1.96, "polarisation_of_plasmon_and_onset": "across c", "lowest_plasmon_eV": 13.81, "interband_onset_eV": null, "reflectance_percent": {"450 nm": 41, "550 nm": 41, "633 nm": 45, "650 nm": 45}, "permittivity_at_633_nm": {"ε1": 1.9, "ε2": 13}, "interband_ε2": {"0.5 eV": 54, "0.75 eV": 34, "1 eV": 21, "1.25 eV": 13, "1.5 eV": 17, "2 eV": 12, "3 eV": 12, "5 eV": 7.9}, "colour_CIELAB": {"L*": 71, "a*": 1, "b*": 1, "C*": 1}, "sunlight_absorbed_by_an_opaque_piece_percent": 50, "daylight_through_a_10_nm_film_percent": 35, "width_of_hyperbolic_range_eV": 0.0, "absorption_of_a_small_sphere_in_water_um2_per_um3": {"400 to 700 nm": 16, "700 to 1350 nm": 7.9}, "mean_interband_ε2_from_800_to_2500_nm": 26}, "ground_state": {"method": "r²SCAN", "program": "dft", "energy_above_hull_meV_per_atom": 86, "magnetic_order": "none"}, "notes_on_the_results": {"notes": ["The free electrons' plasma energy is 3.50 eV (4.1 across c and 2.0 along c). The plasmon is given for light polarised across c, where the crystal conducts best. That polarisation's ε₁ first rises through zero at 1.28 eV, but with an ε₂ of 12 that is too damped to count as a plasmon. The lowest zero that is sharp, or has little loss, is the plasmon at 13.81 eV.", "Up to 8 eV, the mean ε₂ of the transitions between bands has a local peak of 55 at 0.5 eV. For light polarised across c, the ε₂ of the transitions between bands is already over 1 at 0.3 eV, the lowest energy that is looked at, so no onset is given. A clear window, in which it stays under 1 just above the plasmon, is looked for only where the plasmon lies under 5 eV.", "At 633 nm, by axis, ε is 4.4 + 12i across c and −3.1 + 15i along c. Depending on the polarisation, it reflects 40% across c and 53% along c, a contrast of 13 points.", "Between 0.5 and 5 eV, a small sphere of it in water absorbs with its most prominent peak at 1.27 eV, where its cross-section for each volume is 9.4 μm² per μm³ and ε is −0.29 + 12i for the polarisation that absorbs most. By 5 eV that cross-section has risen further, to 47. The sphere's plasmon needs ε₁ near −3.5 and a small ε₂.", "From 1.58 eV to 2.25 eV, ε₁ is negative for one polarisation and positive for another, and that is the widest of several such stretches. But to count as hyperbolic it has to be larger in size than ε₂ in both, and no such range is 0.05 eV wide. Within that stretch it comes nearest at 2.00 eV, where ε is 4.7 + 12i across c and −3.1 + 14i along c."]}, "run_times": {"this_property": ["r²SCAN single point with independent-particle optics (10 atoms, 300 k-points, 75-point k-mesh for the optics, 163 bands, k·p interpolation between the k-points): 82 s on 4 vCPUs (AMD EPYC)."]}}